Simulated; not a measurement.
{"formula": "Na2ZnP2O7", "space_group": "P4_2/mnm", "property": "phonon spectrum", "method": {"name": "harmonic phonons by finite displacements in r²SCAN", "program": "Our DFT code for the forces and phonopy 4.13 for the interpolation, with our own scripts for the force constants and sums", "known_error": "In our tests of r²SCAN, 11 of 136 crystals with a measured structure had an imaginary mode, and in 7 crystals whose lowest mode was at 20i to 73i cm⁻¹, VASP's lay within 9 cm⁻¹ of it."}, "notes": ["The force constants are from frozen waves at 6 distinct wavevectors, on a superlattice that is at least 15 Å across.", "The LO–TO splitting is from Born charges and ε∞ found by perturbation theory in our DFT code with r²SCAN.", "The zone's boundary is listed only where a wave doubles the cell.", "The dispersion's lines are in the reciprocal axes of the conventional cell, and run from Γ up to the wave that doubles the primitive cell. A point with * is interpolated, which is least sure for the lowest branches, and can make a real mode imaginary. At ζ = 0 the longitudinal modes have their shift for that direction. A mode with * that lies below the lowest calculated one may be the interpolation's own error. Only the lowest and the highest modes are listed, and … stands for the rest.", "A negative frequency is an imaginary one.", "The remaining notes are on the crystal's structure and ground state.", "A real form can lie above another if it is made at high pressure or temperature. DFT can also misrank two forms, as r²SCAN puts rutile above anatase, and hcp Co above bcc.", "The gap in r²SCAN is typically 20 to 30% too narrow, by our tests."], "caution": "Some of these results are doubtful; see the notes after them.", "structure": {"cell": {"a": 7.717, "c": 10.242}, "sites": [["Na", "4f", 0.1442, 0.1442, 0], ["Na", "4g", 0.3066, 0.6934, 0], ["Zn", "4d", 0, 0.5, 0.25], ["P", "8j", 0.3612, 0.3612, 0.2096], ["O", "4e", 0, 0, 0.3476], ["O", "8j", 0.3633, 0.3633, 0.3561], ["O", "16k", 0.0808, 0.692, 0.3547]], "relaxed_in": "r²SCAN", "starting_structure": "a calculated one from the Materials Project"}, "values": {"has_imaginary_modes": true, "most_imaginary_frequency_cm-1": -97, "most_imaginary_at": "X", "highest_frequency_cm-1": 1241, "optical_frequencies_at_gamma_cm-1": [-91, -91, -66, -66, 19, 19, 24, 31, 66, 66, 78, 78, 83, 88, 88, 91, 101, 101, 104, 104, 107, 108, 108, 113, 118, 118, 124, 124, 127, 138, 140, 140, 140, 141, 144, 145, 146, 146, 146, 150, 158, 158, 160, 161, 162, 162, 179, 182, 182, 189, 196, 206, 210, 211, 217, 227, 227, 234, 235, 238, 240, 254, 254, 265, 265, 301, 308, 308, 311, 317, 318, 318, 322, 322, 324, 331, 331, 436, 460, 469, 471, 471, 486, 488, 488, 492, 496, 499, 501, 509, 510, 510, 511, 513, 515, 516, 516, 545, 545, 553, 553, 593, 593, 616, 616, 628, 630, 638, 653, 685, 692, 704, 716, 905, 905, 919, 919, 1010, 1010, 1015, 1015, 1025, 1030, 1038, 1041, 1060, 1063, 1063, 1078, 1079, 1079, 1129, 1153, 1153, 1161, 1167, 1177, 1177, 1179, 1193, 1241], "frequencies_at_zone_boundary_cm-1": {"X": [-97, -97, -76, -76, 38, 38, 45, 45, 61, 61, 70, 70, 74, 74, 81, 81, 87, 87, 98, 98, 103, 103, 108, 108, 110, 110, 112, 112, 113, 113, 124, 124, 133, 133, 136, 136, 142, 142, 147, 147, 155, 155, 156, 156, 164, 164, 168, 168, 173, 173, 196, 196, 196, 196, 215, 215, 217, 217, 228, 228, 235, 235, 238, 238, 246, 246, 252, 252, 305, 305, 311, 311, 312, 312, 317, 317, 323, 323, 326, 326, 455, 455, 476, 476, 476, 476, 493, 493, 496, 496, 503, 503, 506, 506, 513, 513, 520, 520, 538, 538, 538, 538, 550, 550, 593, 593, 614, 614, 630, 630, 648, 648, 687, 687, 710, 710, 915, 915, 939, 939, 1010, 1010, 1016, 1016, 1024, 1024, 1038, 1038, 1062, 1062, 1078, 1078, 1104, 1104, 1153, 1153, 1157, 1157, 1170, 1170, 1180, 1180, 1215, 1215], "M": [-96, -96, -77, -77, 30, 30, 51, 51, 56, 56, 68, 68, 77, 77, 78, 78, 85, 85, 86, 86, 97, 97, 100, 100, 112, 112, 118, 118, 123, 123, 129, 129, 133, 133, 137, 137, 141, 141, 147, 147, 159, 159, 163, 163, 164, 164, 167, 167, 180, 180, 185, 185, 204, 204, 210, 210, 228, 228, 230, 230, 235, 235, 236, 236, 246, 246, 253, 253, 298, 298, 305, 305, 310, 310, 318, 318, 323, 323, 332, 332, 466, 466, 466, 466, 484, 484, 485, 485, 499, 499, 502, 502, 506, 506, 509, 509, 515, 515, 518, 518, 544, 544, 556, 556, 593, 593, 613, 613, 630, 630, 651, 651, 688, 688, 711, 711, 921, 921, 943, 943, 1011, 1011, 1015, 1015, 1022, 1022, 1036, 1036, 1060, 1060, 1073, 1073, 1110, 1110, 1157, 1157, 1160, 1160, 1166, 1166, 1187, 1187, 1206, 1206], "A": [-95, -95, -79, -79, 30, 30, 53, 53, 65, 65, 72, 72, 81, 81, 86, 86, 87, 87, 92, 92, 95, 95, 106, 106, 107, 107, 113, 113, 125, 125, 129, 129, 134, 134, 139, 139, 142, 142, 145, 145, 152, 152, 156, 156, 164, 164, 165, 165, 182, 182, 182, 182, 209, 209, 219, 219, 224, 224, 224, 224, 238, 238, 239, 239, 243, 243, 248, 248, 299, 299, 303, 303, 316, 316, 318, 318, 320, 320, 329, 329, 466, 466, 467, 467, 484, 484, 485, 485, 501, 501, 503, 503, 506, 506, 513, 513, 513, 513, 513, 513, 550, 550, 550, 550, 595, 595, 611, 611, 632, 632, 650, 650, 689, 689, 710, 710, 924, 924, 938, 938, 1012, 1012, 1015, 1015, 1022, 1022, 1035, 1035, 1060, 1060, 1073, 1073, 1114, 1114, 1145, 1145, 1175, 1175, 1175, 1175, 1180, 1180, 1201, 1201], "R": [-95, -95, -78, -78, 40, 40, 59, 59, 67, 67, 69, 69, 77, 77, 83, 83, 86, 86, 93, 93, 106, 106, 107, 107, 112, 112, 113, 113, 122, 122, 126, 126, 130, 130, 136, 136, 141, 141, 146, 146, 152, 152, 154, 154, 159, 159, 166, 166, 182, 182, 186, 186, 199, 199, 212, 212, 225, 225, 228, 228, 233, 233, 239, 239, 244, 244, 247, 247, 308, 308, 309, 309, 314, 314, 317, 317, 323, 323, 324, 324, 459, 459, 466, 466, 486, 486, 489, 489, 497, 497, 504, 504, 505, 505, 511, 511, 528, 528, 529, 529, 540, 540, 545, 545, 596, 596, 613, 613, 633, 633, 647, 647, 688, 688, 709, 709, 920, 920, 930, 930, 1011, 1011, 1015, 1015, 1025, 1025, 1036, 1036, 1067, 1067, 1069, 1069, 1122, 1122, 1124, 1124, 1168, 1168, 1172, 1172, 1190, 1190, 1211, 1211], "Z": [-87, -87, -71, -71, -16, -16, 22, 22, 22, 22, 67, 67, 70, 70, 82, 82, 97, 97, 98, 98, 99, 99, 101, 101, 117, 117, 118, 118, 124, 124, 132, 132, 135, 135, 138, 138, 139, 139, 142, 142, 147, 147, 154, 154, 163, 163, 163, 163, 166, 166, 180, 180, 190, 190, 218, 218, 223, 223, 229, 229, 231, 231, 251, 251, 256, 256, 263, 263, 305, 305, 313, 313, 313, 313, 322, 322, 324, 324, 328, 328, 445, 445, 471, 471, 480, 480, 488, 488, 497, 497, 500, 500, 510, 510, 512, 512, 512, 512, 513, 513, 547, 547, 551, 551, 595, 595, 614, 614, 632, 632, 649, 649, 690, 690, 711, 711, 908, 908, 915, 915, 1011, 1011, 1015, 1015, 1028, 1028, 1039, 1039, 1063, 1063, 1067, 1067, 1079, 1079, 1146, 1146, 1159, 1159, 1172, 1172, 1180, 1180, 1238, 1238]}, "dispersion_cm-1": {"(ζ, 0, 0)": {"ζ = 0": [-91, -91, -66, -61, 0, 0, 0, 19, 19, 24, 31, 66, 73, 78, 78, 83, 88, 88, 91, 101, 103, "…", 1177, 1179, 1181, 1193, 1241], "ζ = 1/4*": [-94, -94, -72, -67, 11, 36, 36, 38, 43, 59, 61, 63, 68, 70, 77, "…", 1176, 1178, 1182, 1199, 1233], "ζ = 11/24*": [-97, -97, -76, -75, 33, 43, 44, 45, 60, 62, 65, 70, 74, 77, 80, "…", 1171, 1180, 1181, 1212, 1218], "ζ = 1/2": [-97, -97, -76, -76, 38, 38, 45, 45, 61, 61, 70, 70, 74, 74, 81, 81, 87, 87, 99, 99, 103, 103, 108, 108, 110, 110, 112, 112, 113, 113, "…", 1153, 1153, 1157, 1157, 1170, 1170, 1181, 1181, 1215, 1215]}, "(ζ, ζ, 0)": {"ζ = 0": [-91, -91, -66, -61, 0, 0, 0, 19, 19, 24, 31, 66, 73, 78, 78, 83, 88, 88, 91, 101, 103, "…", 1177, 1179, 1181, 1193, 1241], "ζ = 1/4*": [-100, -90, -81, -65, 23, 30, 42, 44, 49, 60, 62, 70, 72, 80, 80, "…", 1174, 1180, 1183, 1200, 1226], "ζ = 7/24*": [-101, -91, -82, -67, 29, 30, 44, 44, 54, 62, 62, 72, 72, 80, 80, 84, "…", 1172, 1181, 1184, 1202, 1221], "ζ = 1/2": [-96, -96, -77, -77, 30, 30, 51, 51, 56, 56, 68, 68, 77, 77, 78, 78, 85, 85, 86, 86, 97, 97, 100, 100, 112, 112, 118, 118, 123, 123, "…", 1157, 1157, 1160, 1160, 1166, 1166, 1187, 1187, 1206, 1206]}, "(0, 0, ζ)": {"ζ = 0": [-91, -91, -66, -66, 0, 0, 0, 19, 19, 24, 31, 66, 66, 78, 78, 83, 88, 88, 91, 101, 101, 104, 104, 107, 108, 108, "…", 1167, 1177, 1177, 1193, 1235, 1241], "ζ = 1/4*": [-89, -89, -68, -68, -13, -13, 21, 21, 22, 27, 45, 66, 66, 72, 73, 92, 92, 92, 96, 101, 101, 102, 102, "…", 1171, 1175, 1175, 1189, 1236, 1240], "ζ = 1/2": [-87, -87, -71, -71, -16, -16, 22, 22, 22, 22, 67, 67, 70, 70, 82, 82, 97, 97, 98, 98, 99, 99, 101, 101, 117, 117, 118, 118, 124, 124, "…", 1146, 1146, 1159, 1159, 1172, 1172, 1180, 1180, 1238, 1238]}}, "density_of_states": {"bin_width_cm-1": 100, "percent_of_modes": [12, 22, 10, 8, 7, 11, 6, 1, 0, 3, 9, 7, 1], "percent_imaginary": 2.8}, "mean_frequency_cm-1": null, "zero_point_energy_meV_per_atom": null, "vibrational_entropy_J_per_K_mol_atoms": null, "isochoric_heat_capacity_J_per_K_mol_atoms": null}, "ground_state": {"method": "r²SCAN", "program": "our DFT code", "energy_above_hull_meV_per_atom": 9, "magnetic_order": "none"}, "notes_on_the_results": {"notes": ["There are imaginary modes at 6 of the 6 wavevectors that were calculated. The lowest calculated mode is 97i cm⁻¹ at X. It has 93% of its kinetic energy on O, and moves the atoms mostly perpendicular to c. O moves furthest. So the crystal would distort at 0 K, unless zero-point motion prevents it. Heat can make such a structure stable, which harmonic phonons can't show.", "The optical frequencies at Γ are without the shift of the longitudinal modes, which takes none above the highest.", "The sums over the modes don't count as values, since they need every mode to be real. With every imaginary mode, which is 2.8% of all, taken as a real one of the same size, the sums over the zone give a mean frequency of 440 cm⁻¹, a zero-point energy of 81.8 meV per atom, and at 298 K an entropy of 21.3 and a heat capacity of 17.3 J/(K·mol of atoms). The lowest gap in the spectrum runs from 272 to 298 cm⁻¹.", "The remaining notes are on the crystal's structure and ground state.", "The crystal lies 9 meV per atom above another structure of this formula, one from the Materials Project in space group P2_1/c."]}, "run_times": {"this_property": ["Our DFT code, r²SCAN single point (48 atoms, 32 k-points): 38 s on 4 vCPUs (AMD EPYC).", "Our DFT code, r²SCAN single point, 92 runs: from 17 s (48 atoms, 32 k-points) to 56 s (96 atoms, 16 k-points) on 16 vCPUs, summing to 59 min.", "Our DFT code, r²SCAN DFPT permittivity and Born charges with their ground state (48 atoms, 3×3×3 k-mesh, further k-points of its own for the field's response): 38 s on 16 vCPUs (AMD EPYC).", "phonopy, phonon spectrum and thermal properties from given force constants (48 atoms): 9 s on 4 vCPUs (AMD EPYC).", "phonopy, phonon density of states from given force constants (48 atoms): 3 s on 4 vCPUs (AMD EPYC).", "phonopy, phonon dispersion from given force constants (48 atoms): 3 s on 4 vCPUs (AMD EPYC).", "Together these used 16 vCPU-hours."]}}